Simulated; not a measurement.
{"series": "Selective deposition: a molecule's loss from a layer of SiMe₂(NMe₂)₂ [bis(dimethylamino)dimethylsilane] on methylated amorphous SiO₂ (a model of SiOCH), with 2.8 Si–CH₃ and 1.4 OH per nm², by each co-reactant", "what_changes": "the co-reactant", "about": "These values are gathered from the members' own records, and the series may have further members that aren't given here. A pair of members is compared in the methods that have both. The methods disagree on it if two put it in opposite orders, each by more than any stated margin, and it's otherwise too close to tell if one is within that margin. Signs are counted likewise. A percentage is null where the mean size is within the margin. Agreement between methods doesn't show that they're right.", "quantities": [{"quantity": "the energy of the fastest reaction's top, from the reactants, in eV", "methods_and_checks": ["Each member is the first loss from one small, full layer, of a molecule from its better-held half (or of the nearest pairs, for a disulfide). A molecule's going back as it came is left out of the losses by heat. Which sorts were searched depends on what lies near those molecules, such as a proton of the face's, so a difference between members may be their packings' doing. A lower path, or another reaction altogether, may exist. Plane-wave PAW DFT on slabs in the DFT code. Learned potentials proposed the structures, r²SCAN+rVV10 converged them, and any other method is a single point on those. Energies have no zero-point terms. The fastest of the searched reactions is taken for each member, by transition-state theory at 250 °C and 10 Pa, so its sort can change along the series. No rate can exceed the gas's collisions with a site. A star marks what is bound to the surface, and an amorphous face is one small patch, whose sites may not be typical. A product can fall back until its by-product leaves, or until a further step uses it up, which is assumed to take a second. An H atom that splits off an arriving molecule on a metal is assumed not to return. This method's transition states missed our check against measurements: r²SCAN+rVV10 put 18 of 19, mostly of small molecules on silicon and metals, lower against the gas than experiments do, and was off by 0.38 eV on average (76% of their mean size, or 3.7 decades in a rate at 250 °C), and rev-vdW-DF2 by 0.30 eV (59%). A second check judged r²SCAN+rVV10's mean errors by pass marks that we fixed beforehand. Its measurements are mostly of small molecules, and its desorptions mostly of weakly bound ones, near 200 K. The 55 free-energy barriers to desorption from metals were 22% off, mostly too high, which passes, but is no better than guessing one value for all (rev-vdW-DF2 was 30% off, mostly too low, and misses). Without Au and Ag r²SCAN+rVV10's error is 32%, which would miss. The 31 on bare oxides and graphite were 18% off, which passes (rev-vdW-DF2 was 29% off, and misses). The 20 prefactors of desorption were 1.5 decades off, mostly too high, which only just passes, but is no better than guessing one value for all. The 16 free-energy barriers to a first reaction on metals were 26% off, mostly too low, which misses (rev-vdW-DF2 was 26% off, mostly too low, and misses). The 14 free-energy barriers to a layer's decomposition on metals were 51% off, mostly too high, which misses, and is no better than guessing one value for all (rev-vdW-DF2 was 50% off, and misses). The worst was four times too high, in a perfect layer that left its fragments no free site, and 3 more layers gave no value. The 10 chances that a precursor reacts at a collision were 4.2 decades off, too high in 8, which misses, and is no better than guessing one value for all (rev-vdW-DF2 was 4.0 decades off, too high in 8, and misses). About half of those references are our estimates from the dose that saturates a face, whereas the calculation is for its best site. The 12 chances that H₂ or CH₄ reacts at a collision with a metal were 1.6 decades off, too high in 12, which passes (rev-vdW-DF2 was 1.0 decades off, too high in 10, and passes). The 43 full layers' densities were 27% off, which misses. On metals the outcome was right for 42 of 43 molecules that react on heating, and 18 of 27 that leave whole, which misses. Another 5 of its slowest cases hadn't ended. No rate was checked for a precursor of Mo, Ru or Hf, on a native oxide, or for any precursor on a layer. These are calculated steps on ideal slabs, and no forecast of whether or where a film grows, even where the methods agree. A rule that we built on such steps called 22 of 50 published cases of selective deposition rightly (44%), where always saying “no selectivity” gets 25."], "members": [{"member": "H₂ [hydrogen]", "note": "C₄H₁₂NSi* + H₂ → C₄H₁₃NSi + H*.", "r²SCAN+rVV10": 2.5, "rev-vdW-DF2": 2.39, "optB88-vdW": 2.48, "HSE06-D3(BJ)": 2.52, "ωB97M-V": 2.64}, {"member": "H₂O [water]", "note": "C₄H₁₂NSi* + H₂O → C₄H₁₃NOSi + H*.", "r²SCAN+rVV10": 1.25, "rev-vdW-DF2": 1.21, "optB88-vdW": 1.22, "HSE06-D3(BJ)": 1.38, "ωB97M-V": 1.32}, {"member": "NH₃ [ammonia]", "note": "C₄H₁₂NSi* + NH₃ → C₄H₁₄N₂Si + H*.", "r²SCAN+rVV10": 1.1, "rev-vdW-DF2": 1.04, "optB88-vdW": 1.04, "HSE06-D3(BJ)": 1.16, "ωB97M-V": 1.14}], "agreement": {"margin": 0.03, "all methods": {"on_each_member's_sign": {"agree": 3, "disagree": 0}, "on_each_pair's_order": {"agree": 3, "disagree": 0}}, "rev-vdW-DF2 against r²SCAN+rVV10": {"on_each_member's_sign": {"agree": 3, "disagree": 0}, "on_each_pair's_order": {"agree": 3, "disagree": 0}, "mean_difference": -0.07, "mean_absolute_difference_as_percent_of_the_mean_size": 4.3, "mean_absolute_difference_in_changes_between_members_as_percent_of_their_mean_size": 5.0}, "optB88-vdW against r²SCAN+rVV10": {"on_each_member's_sign": {"agree": 3, "disagree": 0}, "on_each_pair's_order": {"agree": 3, "disagree": 0}, "mean_difference": -0.0367, "mean_absolute_difference_as_percent_of_the_mean_size": 2.3, "mean_absolute_difference_in_changes_between_members_as_percent_of_their_mean_size": 2.9}, "HSE06-D3(BJ) against r²SCAN+rVV10": {"on_each_member's_sign": {"agree": 3, "disagree": 0}, "on_each_pair's_order": {"agree": 3, "disagree": 0}, "mean_difference": 0.07, "mean_absolute_difference_as_percent_of_the_mean_size": 4.3, "mean_absolute_difference_in_changes_between_members_as_percent_of_their_mean_size": 7.9}, "ωB97M-V against r²SCAN+rVV10": {"on_each_member's_sign": {"agree": 3, "disagree": 0}, "on_each_pair's_order": {"agree": 3, "disagree": 0}, "mean_difference": 0.0833, "mean_absolute_difference_as_percent_of_the_mean_size": 5.2, "mean_absolute_difference_in_changes_between_members_as_percent_of_their_mean_size": 7.1}}}, {"quantity": "the fastest reaction's barrier from the bound molecule, in eV", "methods_and_checks": ["Each member is the first loss from one small, full layer, of a molecule from its better-held half (or of the nearest pairs, for a disulfide). A molecule's going back as it came is left out of the losses by heat. Which sorts were searched depends on what lies near those molecules, such as a proton of the face's, so a difference between members may be their packings' doing. A lower path, or another reaction altogether, may exist. Plane-wave PAW DFT on slabs in the DFT code. Learned potentials proposed the structures, r²SCAN+rVV10 converged them, and any other method is a single point on those. Energies have no zero-point terms. The fastest of the searched reactions is taken for each member, by transition-state theory at 250 °C and 10 Pa, so its sort can change along the series. No rate can exceed the gas's collisions with a site. A star marks what is bound to the surface, and an amorphous face is one small patch, whose sites may not be typical. A product can fall back until its by-product leaves, or until a further step uses it up, which is assumed to take a second. An H atom that splits off an arriving molecule on a metal is assumed not to return. This method's transition states missed our check against measurements: r²SCAN+rVV10 put 18 of 19, mostly of small molecules on silicon and metals, lower against the gas than experiments do, and was off by 0.38 eV on average (76% of their mean size, or 3.7 decades in a rate at 250 °C), and rev-vdW-DF2 by 0.30 eV (59%). A second check judged r²SCAN+rVV10's mean errors by pass marks that we fixed beforehand. Its measurements are mostly of small molecules, and its desorptions mostly of weakly bound ones, near 200 K. The 55 free-energy barriers to desorption from metals were 22% off, mostly too high, which passes, but is no better than guessing one value for all (rev-vdW-DF2 was 30% off, mostly too low, and misses). Without Au and Ag r²SCAN+rVV10's error is 32%, which would miss. The 31 on bare oxides and graphite were 18% off, which passes (rev-vdW-DF2 was 29% off, and misses). The 20 prefactors of desorption were 1.5 decades off, mostly too high, which only just passes, but is no better than guessing one value for all. The 16 free-energy barriers to a first reaction on metals were 26% off, mostly too low, which misses (rev-vdW-DF2 was 26% off, mostly too low, and misses). The 14 free-energy barriers to a layer's decomposition on metals were 51% off, mostly too high, which misses, and is no better than guessing one value for all (rev-vdW-DF2 was 50% off, and misses). The worst was four times too high, in a perfect layer that left its fragments no free site, and 3 more layers gave no value. The 10 chances that a precursor reacts at a collision were 4.2 decades off, too high in 8, which misses, and is no better than guessing one value for all (rev-vdW-DF2 was 4.0 decades off, too high in 8, and misses). About half of those references are our estimates from the dose that saturates a face, whereas the calculation is for its best site. The 12 chances that H₂ or CH₄ reacts at a collision with a metal were 1.6 decades off, too high in 12, which passes (rev-vdW-DF2 was 1.0 decades off, too high in 10, and passes). The 43 full layers' densities were 27% off, which misses. On metals the outcome was right for 42 of 43 molecules that react on heating, and 18 of 27 that leave whole, which misses. Another 5 of its slowest cases hadn't ended. No rate was checked for a precursor of Mo, Ru or Hf, on a native oxide, or for any precursor on a layer. These are calculated steps on ideal slabs, and no forecast of whether or where a film grows, even where the methods agree. A rule that we built on such steps called 22 of 50 published cases of selective deposition rightly (44%), where always saying “no selectivity” gets 25."], "members": [{"member": "H₂ [hydrogen]", "note": "C₄H₁₂NSi* + H₂ → C₄H₁₃NSi + H*.", "r²SCAN+rVV10": 2.55, "rev-vdW-DF2": 2.45, "optB88-vdW": 2.56, "HSE06-D3(BJ)": 2.59, "ωB97M-V": 2.71}, {"member": "H₂O [water]", "note": "C₄H₁₂NSi* + H₂O → C₄H₁₃NOSi + H*.", "r²SCAN+rVV10": 1.59, "rev-vdW-DF2": 1.49, "optB88-vdW": 1.56, "HSE06-D3(BJ)": 1.68, "ωB97M-V": 1.63}, {"member": "NH₃ [ammonia]", "note": "C₄H₁₂NSi* + NH₃ → C₄H₁₄N₂Si + H*.", "r²SCAN+rVV10": 1.47, "rev-vdW-DF2": 1.38, "optB88-vdW": 1.46, "HSE06-D3(BJ)": 1.52, "ωB97M-V": 1.51}], "agreement": {"margin": 0.03, "all methods": {"on_each_member's_sign": {"agree": 3, "disagree": 0}, "on_each_pair's_order": {"agree": 3, "disagree": 0}}, "rev-vdW-DF2 against r²SCAN+rVV10": {"on_each_member's_sign": {"agree": 3, "disagree": 0}, "on_each_pair's_order": {"agree": 3, "disagree": 0}, "mean_difference": -0.0967, "mean_absolute_difference_as_percent_of_the_mean_size": 5.2, "mean_absolute_difference_in_changes_between_members_as_percent_of_their_mean_size": 0.9}, "optB88-vdW against r²SCAN+rVV10": {"on_each_member's_sign": {"agree": 3, "disagree": 0}, "on_each_pair's_order": {"agree": 3, "disagree": 0}, "mean_difference": -0.01, "mean_absolute_difference_as_percent_of_the_mean_size": 0.9, "mean_absolute_difference_in_changes_between_members_as_percent_of_their_mean_size": 3.7}, "HSE06-D3(BJ) against r²SCAN+rVV10": {"on_each_member's_sign": {"agree": 3, "disagree": 0}, "on_each_pair's_order": {"agree": 3, "disagree": 0}, "mean_difference": 0.06, "mean_absolute_difference_as_percent_of_the_mean_size": 3.2, "mean_absolute_difference_in_changes_between_members_as_percent_of_their_mean_size": 4.6}, "ωB97M-V against r²SCAN+rVV10": {"on_each_member's_sign": {"agree": 3, "disagree": 0}, "on_each_pair's_order": {"agree": 3, "disagree": 0}, "mean_difference": 0.08, "mean_absolute_difference_as_percent_of_the_mean_size": 4.3, "mean_absolute_difference_in_changes_between_members_as_percent_of_their_mean_size": 11.1}}}, {"quantity": "the fastest reaction's effective free-energy barrier G at 250 °C and 10 Pa, in eV, such that its rate for a site is (kT/h) exp(−G/kT)", "methods_and_checks": ["Each member is the first loss from one small, full layer, of a molecule from its better-held half (or of the nearest pairs, for a disulfide). A molecule's going back as it came is left out of the losses by heat. Which sorts were searched depends on what lies near those molecules, such as a proton of the face's, so a difference between members may be their packings' doing. A lower path, or another reaction altogether, may exist. Plane-wave PAW DFT on slabs in the DFT code. Learned potentials proposed the structures, r²SCAN+rVV10 converged them, and any other method is a single point on those. Energies have no zero-point terms. The fastest of the searched reactions is taken for each member, by transition-state theory at 250 °C and 10 Pa, so its sort can change along the series. No rate can exceed the gas's collisions with a site. A star marks what is bound to the surface, and an amorphous face is one small patch, whose sites may not be typical. A product can fall back until its by-product leaves, or until a further step uses it up, which is assumed to take a second. An H atom that splits off an arriving molecule on a metal is assumed not to return. This method's transition states missed our check against measurements: r²SCAN+rVV10 put 18 of 19, mostly of small molecules on silicon and metals, lower against the gas than experiments do, and was off by 0.38 eV on average (76% of their mean size, or 3.7 decades in a rate at 250 °C), and rev-vdW-DF2 by 0.30 eV (59%). A second check judged r²SCAN+rVV10's mean errors by pass marks that we fixed beforehand. Its measurements are mostly of small molecules, and its desorptions mostly of weakly bound ones, near 200 K. The 55 free-energy barriers to desorption from metals were 22% off, mostly too high, which passes, but is no better than guessing one value for all (rev-vdW-DF2 was 30% off, mostly too low, and misses). Without Au and Ag r²SCAN+rVV10's error is 32%, which would miss. The 31 on bare oxides and graphite were 18% off, which passes (rev-vdW-DF2 was 29% off, and misses). The 20 prefactors of desorption were 1.5 decades off, mostly too high, which only just passes, but is no better than guessing one value for all. The 16 free-energy barriers to a first reaction on metals were 26% off, mostly too low, which misses (rev-vdW-DF2 was 26% off, mostly too low, and misses). The 14 free-energy barriers to a layer's decomposition on metals were 51% off, mostly too high, which misses, and is no better than guessing one value for all (rev-vdW-DF2 was 50% off, and misses). The worst was four times too high, in a perfect layer that left its fragments no free site, and 3 more layers gave no value. The 10 chances that a precursor reacts at a collision were 4.2 decades off, too high in 8, which misses, and is no better than guessing one value for all (rev-vdW-DF2 was 4.0 decades off, too high in 8, and misses). About half of those references are our estimates from the dose that saturates a face, whereas the calculation is for its best site. The 12 chances that H₂ or CH₄ reacts at a collision with a metal were 1.6 decades off, too high in 12, which passes (rev-vdW-DF2 was 1.0 decades off, too high in 10, and passes). The 43 full layers' densities were 27% off, which misses. On metals the outcome was right for 42 of 43 molecules that react on heating, and 18 of 27 that leave whole, which misses. Another 5 of its slowest cases hadn't ended. No rate was checked for a precursor of Mo, Ru or Hf, on a native oxide, or for any precursor on a layer. These are calculated steps on ideal slabs, and no forecast of whether or where a film grows, even where the methods agree. A rule that we built on such steps called 22 of 50 published cases of selective deposition rightly (44%), where always saying “no selectivity” gets 25."], "members": [{"member": "H₂ [hydrogen]", "note": "C₄H₁₂NSi* + H₂ → C₄H₁₃NSi + H*. In r²SCAN+rVV10 that rate is 10^-22.5 s⁻¹.", "r²SCAN+rVV10": 3.69, "rev-vdW-DF2": 3.57, "optB88-vdW": 3.66, "HSE06-D3(BJ)": 3.7, "ωB97M-V": 3.82}, {"member": "H₂O [water]", "note": "C₄H₁₂NSi* + H₂O → C₄H₁₃NOSi + H*. In r²SCAN+rVV10 that rate is 10^-12.9 s⁻¹.", "r²SCAN+rVV10": 2.69, "rev-vdW-DF2": 2.65, "optB88-vdW": 2.66, "HSE06-D3(BJ)": 2.82, "ωB97M-V": 2.76}, {"member": "NH₃ [ammonia]", "note": "C₄H₁₂NSi* + NH₃ → C₄H₁₄N₂Si + H*. In r²SCAN+rVV10 that rate is 10^-11.7 s⁻¹.", "r²SCAN+rVV10": 2.57, "rev-vdW-DF2": 2.5, "optB88-vdW": 2.51, "HSE06-D3(BJ)": 2.62, "ωB97M-V": 2.61}], "agreement": {"margin": 0.05, "all methods": {"on_each_member's_sign": {"agree": 3, "disagree": 0}, "on_each_pair's_order": {"agree": 3, "disagree": 0}}, "rev-vdW-DF2 against r²SCAN+rVV10": {"on_each_member's_sign": {"agree": 3, "disagree": 0}, "on_each_pair's_order": {"agree": 3, "disagree": 0}, "mean_difference": -0.0767, "mean_absolute_difference_as_percent_of_the_mean_size": 2.6, "mean_absolute_difference_in_changes_between_members_as_percent_of_their_mean_size": 7.1}, "optB88-vdW against r²SCAN+rVV10": {"on_each_member's_sign": {"agree": 3, "disagree": 0}, "on_each_pair's_order": {"agree": 3, "disagree": 0}, "mean_difference": -0.04, "mean_absolute_difference_as_percent_of_the_mean_size": 1.3, "mean_absolute_difference_in_changes_between_members_as_percent_of_their_mean_size": 2.7}, "HSE06-D3(BJ) against r²SCAN+rVV10": {"on_each_member's_sign": {"agree": 3, "disagree": 0}, "on_each_pair's_order": {"agree": 3, "disagree": 0}, "mean_difference": 0.0633, "mean_absolute_difference_as_percent_of_the_mean_size": 2.1, "mean_absolute_difference_in_changes_between_members_as_percent_of_their_mean_size": 10.7}, "ωB97M-V against r²SCAN+rVV10": {"on_each_member's_sign": {"agree": 3, "disagree": 0}, "on_each_pair's_order": {"agree": 3, "disagree": 0}, "mean_difference": 0.08, "mean_absolute_difference_as_percent_of_the_mean_size": 2.7, "mean_absolute_difference_in_changes_between_members_as_percent_of_their_mean_size": 8.0}}}]}